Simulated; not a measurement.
{"film": "amorphous In–Ga oxide (In:Ga = 1:2)", "defect": "one H in an oxygen vacancy", "method": "Plane-wave PAW DFT in VASP 6.6.1, with the potentials In_d, Ga_d_GW, Zn, O and H, at 450 eV, in a periodic amorphous cell of about 72 metal atoms, made self-consistent at the one k-point (¼, ¼, ¼). Each run begins with a rough one in PBEsol, which in a charged cell gives a BRMIX warning, as it starts from neutral atoms. Every run is a single point at a structure that r²SCAN relaxed in our DFT code, in a cell that a learned potential had quenched. A defect's structure is a minimum from a search about one site. It needn't be the lowest there, nor its charge the stable one. The cell has one defect for about 100 O, and a uniform background cancels any charge. Its O are matched to the perfect film's by the least movement, which also names any vacant site, and a distance from the defect is from the nearest of that site and its H. r²SCAN and LAK are meta-GGAs, and HSE06 is a screened hybrid. A shift is a core electron's binding energy, as XPS sees it, less its element's mean in the perfect cell. An initial-state shift has no hole, and is that of the depth of r²SCAN's 1s level, for the metals too. A shift with the hole comes from the cost in total energy of taking an electron from one atom's O 1s, In 3d, Ga 2p or Zn 2p shell and out of the cell, while the valence electrons relax, without spin, and the atoms and the other core electrons are held. That cost less the 1s level's depth is set against its mean over eight O, or two atoms of that metal, drawn at random from the perfect cell, and the difference is added to the initial-state shift. A defect's cell is aligned with the perfect one on the levels of the half of the atoms that lie furthest from the defect. The atoms described are any hydroxyl's O, the nearest metal to any H on metal and, where electrons are trapped, the nearby metal or pair of metals whose spheres gain most s electrons in r²SCAN. Beside an H, those must also match the metals that hold the electrons in our DFT code. If that leaves no O or no metal, the most changed one is added, which is that within 4 Å whose 1s level the defect moves most, up or down. In, Ga and Zn count as bonded to O within 2.65, 2.35 and 2.5 Å, and to H within 2.45, 2.2 and 2.25, and H to O within 1.3.", "film's_making": "The film is modelled by 8 cubic, periodic and stoichiometric cells of 180 atoms, with no surface and no hydrogen of their own. A learned potential cooled each from a melt, at 10 K/ps from 1,900 to 700 K, at no pressure. r²SCAN relaxed the cells to zero pressure, though a cube keeps a shear stress of about 1 GPa, and aged them: it put a vacancy (neutral, and +2) or a proton at each O, or a hydride beside each metal atom, relaxed, undid that and relaxed again, and kept any form that was over 0.04 eV lower with no O–O or metal–metal bond. A wider search can still find lower ones. A sputtered or ALD film isn't made so, and its structure may differ.", "known_errors": "An initial-state shift can have the wrong sign beside a defect: in our first 450 or so defects, r²SCAN's hole added 0.4 to 1.0 eV at a hydroxyl, and took 0.3 to 1.0 eV from a metal with trapped electrons, 0.2 ± 0.1 from a hydride's metal and 0.1 ± 0.2 from an O beside a vacancy. Beside a charged defect that was alone, with no free carriers, the shifts would be roughly 0.2 eV higher for each positive charge and lower for each negative one, which can be 100% of them, and that isn't added. The few drawn atoms leave the zero of the shifts with a hole unsure by about 0.04 eV, or 8% of a shift of 0.5 eV. In five defects' cells, a cutoff of 600 eV or four k-points moved r²SCAN's shifts by at most 0.01 eV, or 2% of their mean size. Between gases, such shifts were within about 5% of those of PySCF with all electrons, though each metal had only two or three gases. No larger cell was tried, and no second code has repeated a film.", "lab_check": "Against hydroxyls' measured O 1s shifts in eight crystalline hydroxides and oxyhydroxides, r²SCAN's were 14% (0.16 eV) off on average, mostly too small, which passes our bar of 25%. LAK's and HSE06's were 12% off. In amorphous InGaZnO₄, ZnGa₂O₄ and ZnAl₂O₄, seven separations of O 1s from a metal's line, less the same in that metal's own oxide, were 92% (0.23 eV) off in r²SCAN, which misses that bar, though the sources themselves scatter by 0.1 to 0.3 eV. The shifts of metal–metal bonds in GaSe and InSe had the right sign and were 33% too small, but are too few for a test. No shift at a vacancy or a hydride was checked.", "series": "XPS shifts: single H atoms in oxygen vacancies in amorphous In–Ga oxide (In:Ga = 1:2)", "cell": {"name": "cell 8, site 95", "atoms_with_no_defect": "In24 Ga48 O108", "side_Å": 13.18, "film's_density_g/cm³": 5.82}, "charge": "+1", "hydrogen_is": "H on metal", "metals_about_the_vacant_site_in_the_perfect_film": "In2Ga", "atoms_within_4_Å_of_the_defect_or_described_below,_by_their_numbers_in_this_cell,_xyz_in_Å": "the vacant site: 0.29 -0.23 0.19; H 179: 0.00 0.00 0.00; Ga 41: -0.10 0.66 -1.39; In 17: 2.43 -1.90 0.42; O 124: -0.32 -1.25 -2.41; O 134: -0.25 2.70 -0.80; O 87: 2.54 -1.09 -1.46; O 132: 2.89 -0.12 1.56; O 82: -1.55 -2.54 0.42; Ga 37: 2.22 1.65 1.45; O 125: -0.89 -0.52 2.98; O 152: -3.04 0.23 0.06; O 86: 2.42 1.90 -0.32; O 102: 1.22 -2.60 1.91; O 95: 1.23 1.15 -2.60; In 16: -2.47 -1.00 1.62; Ga 62: -1.38 -2.45 -1.40; O 176: -1.58 1.24 -2.46; O 144: -2.04 1.61 1.94; O 103: 0.78 2.53 2.15; Ga 39: 1.44 -2.05 -2.57; Ga 46: 0.40 -1.74 3.38; In 23: -0.99 3.24 1.20; O 106: 1.05 -3.46 -1.43; Ga 65: 1.49 3.04 -1.57; In 0: 3.39 0.87 -1.92; Ga 32: -1.99 2.94 -1.70", "atoms": [{"line": "O 1s of atom 144", "is": "the most changed O within 4 Å", "neighbours_(and_how_many_O_each_metal_has)": "Ga at 1.87 Å (5 O), Ga at 1.88 Å (5 O), In at 2.07 Å (6 O)", "from_the_defect_Å": 3.24, "in_the_perfect_film": "Ga at 1.93 Å (5 O), Ga at 1.96 Å (5 O), In at 2.10 Å (6 O), In at 2.21 Å (5 O)", "moved_from_there_Å": 0.21, "initial-state_shift_in_r²SCAN_eV": -1.01, "of_which_the_change_from_the_perfect_film_eV": -0.45, "shift_with_the_hole_eV": {"r²SCAN": -0.99, "LAK": -1.05, "HSE06": -1.02}}, {"line": "Ga 2p of atom 41", "is": "the nearest metal to an H on metal", "neighbours": "O at 1.87, 1.92, 2.13 and 2.18 Å; H at 1.55 Å; nearest metal Ga at 2.87 Å", "from_the_defect_Å": 1.55, "in_the_perfect_film": "O at 1.82, 1.85, 1.91, 2.12 and 2.16 Å; nearest metal Ga at 2.88 Å", "moved_from_there_Å": 0.18, "initial-state_shift_in_r²SCAN_eV": 0.24, "of_which_the_change_from_the_perfect_film_eV": -0.08, "shift_with_the_hole_eV": {"r²SCAN": 0.09, "LAK": 0.16, "HSE06": 0.05}}], "other_atoms_within_4_Å": {"columns": "the atom (and its neighbours), its distance from the defect in Å, its initial-state shift in r²SCAN, and the change in that from the perfect film, in eV", "rows": ["In 17 (4 O, was 5 O) 2.73 0.26 0.42", "O 124 (InGa3) 2.74 0.60 -0.11", "O 134 (InGa3) 2.83 -0.05 -0.04", "O 87 (In2Ga) 2.93 0.04 0.17", "O 132 (InGa2) 2.95 0.28 0.09", "O 82 (InGa2) 2.95 0.29 -0.04", "Ga 37 (4 O) 2.98 -0.08 0.07", "O 125 (InGa2) 3.04 -0.20 -0.04", "O 152 (InGa2) 3.05 -0.16 0.06", "O 86 (InGa2) 3.06 -0.45 -0.06", "O 102 (In2Ga) 3.07 0.13 0.17", "O 95 (In2Ga2) 3.10 -0.14 -0.11", "In 16 (5 O) 3.12 0.05 0.23", "Ga 62 (4 O) 3.14 0.31 -0.04", "O 176 (InGa2) 3.18 0.39 -0.18", "O 103 (InGa2) 3.41 -0.12 -0.01", "Ga 39 (4 O) 3.50 0.17 -0.07", "Ga 46 (4 O) 3.53 -0.36 0.09", "In 23 (6 O) 3.59 -0.55 -0.06", "O 106 (Ga2, was InGa2) 3.69 -0.08 -0.40", "Ga 65 (6 O) 3.73 -0.24 -0.12", "In 0 (6 O) 3.91 -0.34 0.02", "Ga 32 (5 O) 3.94 0.05 -0.08"]}, "initial-state_shifts_in_r²SCAN_of_the_cell's_107_O": {"mean_change_from_the_perfect_film_of_the_14_within_4_Å_eV": -0.07, "greatest_eV": {"here": 1.01, "at_the_same_sites_in_the_perfect_film": 0.97}, "number_over_+0.8_eV": {"here": 2, "at_the_same_sites_in_the_perfect_film": 3}}, "rough_addition_to_the_shifts_beside_the_defect_if_it_were_alone,_with_no_background_or_free_carriers,_as_a_point_charge_in_the_film's_calculated_static_permittivity_eV": 0.2, "mean_seconds_for_one_hole_on_16_vCPUs,_with_the_last_two_starting_from_r²SCAN's_orbitals": {"the start in PBEsol": 220, "r²SCAN": 380, "LAK": 498, "HSE06": 2417}, "run_times": ["r²SCAN ground state, with core levels and field gradients, in VASP, 2 runs (180 atoms): 832 to 852 s each on 16 vCPUs (AMD EPYC).", "single points with a core hole in r²SCAN, then LAK, then HSE06, in VASP, 2 runs (180 atoms): 3,505 to 3,528 s each on 16 vCPUs (AMD EPYC, Intel Xeon).", "LAK ground state, with core levels and field gradients, in VASP (180 atoms): 665 s on 16 vCPUs (Intel Xeon).", "HSE06 ground state, with core levels and field gradients, in VASP (180 atoms): 5,103 s on 16 vCPUs (Intel Xeon)."]}